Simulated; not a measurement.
{"formula": "TiV2Mo6", "space_group": "C2/m", "property": "relaxed structure and formation energy", "method": {"name": "r²SCAN", "program": "dft", "known_error": "On alloys and other crystals with few anions or none in our tests, it missed measured formation enthalpies by 0.05 eV per atom and volumes by 1.5% on average. Its competing phases and elements may have used any of our builds. Put on one zero, their energies agreed within 0.13 meV per atom in nine of ten, but about one magnetic run in fifty ended in another state."}, "notes": ["A learned potential took the relaxation's first steps, and DFT finished it. No distortion of lower symmetry was looked for, except any that an order of spins or orbitals brings, so the crystal may be unstable against one.", "The hull is built from a list of measured and predicted phases of these elements, in the same method. Most of those were relaxed by a learned potential and then loosely by DFT, which in a few left the potential's cell as it was.", "In our tests the cohesive energies of 22 transition metals missed by 0.4 eV per atom on average, and a compound carries its elements' errors in proportion.", "The states at the Fermi level are averaged over about 0.1 eV.", "A label such as Mo1 counts that element's sites, in the structure's order.", "The formation energy is relative to ω-Ti (lower in r²SCAN than its usual form), bcc V and bcc Mo.", "Our list of phases has no other structure of this formula, so none was compared."], "values": {"formation_energy_eV_per_atom": -0.112, "energy_above_hull_meV_per_atom": 26, "cohesive_energy_eV_per_atom": 5.42, "band_gap_eV": 0.0, "states_at_fermi_level_per_eV_per_atom": 0.63, "unenhanced_sommerfeld_coefficient_mJ_per_K2_per_mol_of_atoms": 1.48, "density_g_per_cm3": 8.88, "volume_Å3_per_atom": 15.08, "magnetic_order": "none", "dimensions_of_bonding": 3, "is_polar": false, "nearest_neighbours_Å": {"V–Mo": 2.63, "Mo–Mo": 2.67, "Ti–Mo": 2.7}, "neighbours": {"Ti": "10 Mo (4 at 2.70, 2 at 2.71 and 4 at 3.11 Å) and 4 V (2 at 2.77 and 2 at 3.06 Å)", "V": "11 Mo (6 at 2.63 to 2.72 and 5 at 3.08 to 3.15 Å), 1 V at 2.68 Å and 2 Ti at 2.77 and 3.06 Å", "Mo1": "9 Mo (6 at 2.67 to 2.71 and 3 at 3.12 to 3.14 Å), 4 V (1 at 2.71, 2 at 3.08 and 1 at 3.15 Å) and 1 Ti at 2.71 Å", "Mo2": "9 Mo (5 at 2.67 to 2.74 and 4 at 3.09 to 3.13 Å), 3 V (2 at 2.71 and 1 at 2.72 Å) and 2 Ti at 3.11 Å", "Mo3": "4 V (2 at 2.63 and 2 at 3.12 Å), 8 Mo (4 at 2.67 to 2.74 and 4 at 3.09 to 3.17 Å) and 2 Ti at 2.70 Å"}, "lowest_mixture_of_other_formulas": [{"formula": "V2Mo3", "space_group": "R-3m", "share_of_atoms": 0.556, "formation_energy_eV_per_atom": -0.137, "structure_is_from": "Alexandria"}, {"formula": "TiMo4", "space_group": "R-3m", "share_of_atoms": 0.278, "formation_energy_eV_per_atom": -0.137, "structure_is_from": "OQMD"}, {"formula": "TiMo2", "space_group": "I4/mmm", "share_of_atoms": 0.167, "formation_energy_eV_per_atom": -0.147, "structure_is_from": "OQMD"}], "energy_above_that_mixture_meV_per_atom": 26}, "structure": {"cell": {"a": 12.826, "b": 4.361, "c": 5.191, "beta": 110.81}, "sites": [["Ti", "2a", 0, 0, 0], ["V", "4i", 0.1108, 0, 0.5656], ["Mo", "4i", 0.2235, 0, 0.1172], ["Mo", "4i", 0.3337, 0, 0.6691], ["Mo", "4i", 0.4442, 0, 0.2281]], "relaxed_in": "r²SCAN", "before_relaxation": {"source": "a calculated one from the Alexandria database", "space_group": "C2/m", "cell": {"a": 12.917, "b": 4.39, "c": 5.206, "beta": 111.11}, "sites": [["Ti", "2a", 0, 0, 0], ["V", "4i", 0.1108, 0, 0.5644], ["Mo", "4i", 0.2229, 0, 0.1161], ["Mo", "4i", 0.3335, 0, 0.6685], ["Mo", "4i", 0.4443, 0, 0.2277]]}}, "notes_on_the_results": {"notes": ["The relaxed crystal is itself among the listed phases, one from Alexandria.", "No lower state came from starting with parallel or opposed spins. The first, coarse run had moments, which died in the relaxation."]}, "run_times": {"relaxation_and_ground_state": ["The learned potential PET-OMat, first guess at the structure, which DFT may not use (9 atoms): 10 s on 4 vCPUs (AMD EPYC).", "r²SCAN single point, 4 runs (9 atoms): from 12 s (240 k-points, light settings) to 16 s (72 k-points, spin-polarised) on 4 vCPUs (AMD EPYC), summing to 54 s.", "r²SCAN single point, 9 runs: from 9 s (9 atoms, 243 k-points, spin-polarised, light settings) to 30 s (18 atoms, 120 k-points, spin-polarised, light settings) on 16 vCPUs (AMD EPYC), summing to 2.4 min.", "r²SCAN relaxation, 3 runs (9 atoms): from 21 s (768 k-points, 5 steps) to 31 s (315 k-points, spin-polarised, 7 steps) on 16 vCPUs (AMD EPYC), summing to 80 s.", "r²SCAN single point with band energies (9 atoms, 360 k-points, bands at 468 k-points): 12 s on 16 vCPUs (AMD EPYC).", "Together these used 67 vCPU-minutes."]}}